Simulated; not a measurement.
{"material": "amorphous Al₆₆Na₃₄ oxide", "family": "silicate glasses and oxynitrides", "design": {"base": "Al", "second": "Na", "second_percent": 34, "third": null, "third_percent": 0, "fourth": null, "fourth_percent": 0, "nitrogen": 0}, "nominal_atomic_percent": {"Al": 30.56, "Na": 15.74, "O": 53.7}, "method": "One cell of this glass, which learned potentials quenched from the melt and DFT then relaxed. One cell's values scatter about the glass's. Springs kept the hot anions from pairing. So fast a quench leaves more disorder than a real glass has, and the composition may really crystallise or unmix. VASP then calculated the cells in r²SCAN+rVV10 at one k-point, without spin. A cell counts as relaxed if no force is over 0.15 eV/Å. A learned potential proposes how the ions follow a strain or a field, and directions in which it slides are pinned. That can leave one cell's modulus a fifth too high. The moduli are Voigt's averages, an upper bound. Neighbours are counted within 1.32 times the cation's usual distance to its three nearest anions, and their means are over the cations. The mean bond length averages each kind of bond's median. The formation energy is from the elements' crystals and molecules, whose runs had their own cutoff and k-meshes, with no correction. The electrons' responses are plain r²SCAN's. The spectrum is of independent electrons on a finer mesh, with the empty bands raised by HSE06's shift. Tauc's line is fitted where α is 30,000 to 200,000 per cm, and no gap is given where it ends well below the cells' lowest transitions. The index is at 633 nm, from ε∞ in a finite field, with that spectrum's dispersion.", "check_against_measurements": {"summary": "Against measurements on dense films and bulk glasses of oxides and oxynitrides, this method's mean error, and its root-mean-square error in a change, were: density 1% low and 5% (45 cases); Young's modulus 18% low and 21% (29 cases); index 1% high and 3% (34 cases); dielectric constant κ 3% low and 37% (76 cases); Tauc gap 13% low and 23% (31 cases, and 1 with no value). Over amorphous materials of all sorts, they were 1% high and 2% for 50 bond lengths, and 1% high and 13% for 53 coordination numbers. No formation energy or thermal conductivity was compared.", "properties": {"density": {"bar": "met", "least_change_taken_as_resolved": "12%"}, "Young's modulus": {"bar": "missed, with an error in a change of 21% (23% among films), against a bar of 11% and 64% for predicting no change", "least_change_taken_as_resolved": "26%"}, "refractive index": {"bar": "missed, with an error in a change of 4.1% among films, against a bar of 3.5% and 19% for predicting no change", "least_change_taken_as_resolved": "7%"}, "dielectric constant κ": {"bar": "missed, with an error in a change of 37% (45% among films), against a bar of 15% and 90% for predicting no change", "least_change_taken_as_resolved": "45%"}, "Tauc gap": {"bar": "missed, with an error in a change of 23%, against a bar of 9% and 39% for predicting no change", "least_change_taken_as_resolved": "26%"}, "mean bond length": {"bar": "missed, with an error in a change of 2.7% among films, against a bar of 2% and 22% for predicting no change", "least_change_taken_as_resolved": "4%"}, "mean coordination number": {"bar": "missed, with an error in a change of 13% (15% among films), against a bar of 10% and 69% for predicting no change", "least_change_taken_as_resolved": "17%"}}}, "atoms_in_the_cell": {"Al": 31, "Na": 15, "O": 54}, "density_g_per_cm3": 2.691, "youngs_modulus_gpa": 91.357, "mean_coordination": 4.522, "mean_bond_length_angstrom": 2.022, "formation_energy_ev_per_atom": -2.952, "bulk_modulus_gpa": 63.695, "shear_modulus_gpa": 36.226, "failures": [], "structure_from_the_learned_potential": {"cubic_cell_side_angstrom": 10.811, "positions_angstrom": {"Al": [[1.292, 6.068, 7.124], [9.452, 1.763, 10.313], [10.447, 1.792, 2.428], [6.337, 5.373, 8.61], [5.471, 6.398, 5.825], [4.059, 7.097, 8.593], [6.453, 2.441, 9.86], [7.267, 5.824, 3.51], [4.672, 1.115, 7.3], [2.025, 2.731, 6.379], [1.077, 7.958, 4.38], [8.876, 3.188, 4.817], [9.071, 10.182, 1.147], [3.161, 2.387, 3.324], [10.769, 7.781, 8.995], [10.169, 2.087, 7.584], [3.875, 1.395, 0.529], [0.826, 8.005, 1.386], [2.187, 10.412, 2.624], [7.719, 8.279, 8.427], [4.676, 4.414, 3.537], [3.678, 8.393, 0.672], [5.927, 10.079, 1.561], [8.962, 9.161, 5.406], [1.962, 6.133, 10.296], [5.047, 9.96, 9.301], [9.105, 8.063, 3.05], [5.876, 1.394, 4.366], [8.171, 0.299, 3.83], [9.959, 10.162, 9.069], [1.034, 2.924, 10.518]], "Na": [[5.779, 9.044, 4.316], [8.591, 6.156, 6.267], [3.571, 3.467, 9.239], [7.61, 7.359, 0.406], [6.997, 3.125, 6.979], [9.271, 4.828, 9.023], [1.931, 0.363, 8.724], [2.881, 9.027, 6.56], [3.453, 6.9, 3.065], [3.943, 4.581, 6.774], [7.115, 2.901, 1.934], [0.579, 0.621, 4.971], [7.434, 0.163, 7.198], [4.482, 4.859, 0.707], [1.098, 4.584, 3.811]], "O": [[3.575, 2.456, 7.173], [2.311, 6.658, 8.581], [8.27, 8.486, 6.792], [3.208, 4.003, 2.603], [2.163, 9.242, 1.244], [2.145, 2.364, 4.686], [0.596, 9.36, 8.494], [0.883, 0.679, 2.708], [7.814, 1.887, 10.795], [4.7, 5.579, 9.207], [7.471, 9.571, 0.974], [3.072, 6.747, 0.69], [6.267, 0.257, 3.053], [10.116, 8.109, 4.565], [9.203, 3.082, 6.55], [6.596, 6.998, 4.663], [6.605, 9.525, 8.774], [10.527, 2.56, 0.847], [3.937, 10.551, 8.084], [3.437, 0.951, 2.259], [1.12, 7.078, 2.849], [1.652, 4.422, 6.706], [9.259, 0.781, 8.374], [10.559, 6.414, 7.926], [7.083, 3.954, 9.241], [1.763, 4.455, 10.364], [7.562, 1.962, 4.414], [6.021, 4.952, 2.576], [8.181, 4.726, 4.498], [10.074, 8.824, 1.76], [4.302, 5.537, 4.794], [10.515, 2.796, 9.236], [8.032, 9.272, 3.826], [0.554, 7.206, 10.611], [0.895, 1.565, 7.02], [4.217, 8.431, 9.782], [8.327, 6.691, 2.429], [5.051, 2.655, 0.156], [9.19, 8.593, 9.403], [10.024, 0.087, 10.675], [9.177, 0.068, 5.335], [9.03, 0.687, 2.35], [6.203, 5.19, 6.871], [2.375, 1.771, 10.491], [5.952, 1.58, 8.414], [1.622, 7.154, 5.802], [4.884, 10.738, 0.153], [4.845, 2.696, 3.977], [4.847, 8.724, 1.945], [2.079, 9.422, 4.111], [5.477, 0.579, 5.82], [4.598, 7.444, 6.967], [10.194, 2.87, 3.742], [7.407, 6.675, 8.99]]}}, "structure_relaxed_by_dft": {"cubic_cell_side_angstrom": 10.806, "positions_angstrom": {"Al": [[1.286, 6.07, 7.126], [9.449, 1.764, 10.312], [10.442, 1.793, 2.429], [6.34, 5.365, 8.605], [5.473, 6.398, 5.819], [4.058, 7.094, 8.592], [6.457, 2.441, 9.854], [7.263, 5.82, 3.505], [4.666, 1.122, 7.298], [2.023, 2.733, 6.377], [1.081, 7.955, 4.385], [8.867, 3.189, 4.818], [9.064, 10.179, 1.147], [3.152, 2.383, 3.32], [10.753, 7.772, 9.002], [10.158, 2.079, 7.575], [3.879, 1.391, 0.527], [0.819, 7.998, 1.391], [2.19, 10.409, 2.615], [7.712, 8.28, 8.428], [4.669, 4.409, 3.537], [3.673, 8.384, 0.676], [5.925, 10.073, 1.557], [8.968, 9.176, 5.41], [1.964, 6.123, 10.294], [5.037, 9.953, 9.298], [9.103, 8.06, 3.056], [5.87, 1.391, 4.361], [8.166, 0.306, 3.829], [9.949, 10.154, 9.067], [1.037, 2.915, 10.505]], "Na": [[5.771, 9.023, 4.278], [8.556, 6.166, 6.265], [3.584, 3.459, 9.241], [7.647, 7.351, 0.394], [6.983, 3.123, 6.968], [9.273, 4.804, 8.991], [1.928, 0.358, 8.716], [2.91, 9.029, 6.536], [3.433, 6.863, 3.044], [3.924, 4.613, 6.79], [7.086, 2.886, 1.939], [0.581, 0.639, 4.963], [7.419, 0.162, 7.205], [4.484, 4.856, 0.703], [1.088, 4.581, 3.807]], "O": [[3.575, 2.47, 7.174], [2.315, 6.64, 8.578], [8.274, 8.507, 6.801], [3.197, 4.002, 2.604], [2.157, 9.232, 1.238], [2.147, 2.355, 4.689], [0.593, 9.349, 8.505], [0.896, 0.693, 2.7], [7.812, 1.891, 10.796], [4.7, 5.571, 9.198], [7.469, 9.558, 0.98], [3.077, 6.736, 0.69], [6.267, 0.256, 3.048], [10.117, 8.115, 4.569], [9.191, 3.087, 6.555], [6.606, 6.997, 4.663], [6.595, 9.521, 8.775], [10.531, 2.552, 0.846], [3.933, 10.551, 8.083], [3.443, 0.948, 2.254], [1.114, 7.073, 2.853], [1.643, 4.424, 6.699], [9.249, 0.777, 8.37], [10.547, 6.408, 7.929], [7.091, 3.947, 9.223], [1.775, 4.443, 10.348], [7.554, 1.964, 4.407], [6.011, 4.953, 2.574], [8.165, 4.722, 4.503], [10.067, 8.824, 1.763], [4.301, 5.537, 4.792], [10.514, 2.785, 9.227], [8.038, 9.277, 3.831], [0.557, 7.199, 10.611], [0.894, 1.564, 7.016], [4.21, 8.427, 9.78], [8.329, 6.685, 2.429], [5.055, 2.651, 0.156], [9.177, 8.586, 9.415], [10.017, 0.088, 10.671], [9.175, 0.091, 5.335], [9.032, 0.686, 2.35], [6.203, 5.188, 6.866], [2.382, 1.763, 10.476], [5.95, 1.588, 8.405], [1.624, 7.16, 5.811], [4.886, 10.733, 0.151], [4.838, 2.692, 3.969], [4.838, 8.725, 1.947], [2.081, 9.419, 4.103], [5.472, 0.58, 5.819], [4.599, 7.436, 6.967], [10.184, 2.869, 3.744], [7.405, 6.672, 8.978]]}}, "run_times": ["melt and quench on the learned potential PET-MAD-S 1.6 (with VASP's single points, to correct its pressure), 6 runs (99 to 100 atoms): 2,953 to 6,864 s each on 4 vCPUs (AMD EPYC, Intel Xeon).", "r²SCAN+rVV10 relaxation in VASP, 6 runs (99 to 100 atoms): 349 to 703 s each on 16 vCPUs (AMD EPYC, Intel Xeon).", "r²SCAN response to a field in VASP, 4 runs (99 to 100 atoms): 494 to 1,934 s each on 16 vCPUs (AMD EPYC, Intel Xeon).", "r²SCAN+rVV10 force constants in VASP, 4 runs (99 to 100 atoms): 808 to 1,168 s each on 16 vCPUs (AMD EPYC, Intel Xeon).", "r²SCAN+rVV10 elastic constants in VASP, 6 runs (99 to 100 atoms): 1,316 to 2,178 s each on 16 vCPUs (AMD EPYC, Intel Xeon).", "HSE06 levels in VASP, 4 runs (99 to 100 atoms): 117 to 137 s each on 16 vCPUs (AMD EPYC, Intel Xeon).", "r²SCAN optical spectrum in VASP, 4 runs (99 to 100 atoms): 408 to 636 s each on 16 vCPUs (AMD EPYC, Intel Xeon)."]}